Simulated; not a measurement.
{"title": "Cl* + H* → HCl(g), at an adatom and the nearest rest atom (Si–Cl and Ge–H) on Si(111)-2×2 with adatoms", "sort": "recombinative desorption", "process": "epitaxy on Si from the vapour, or its doping, pretreatment or contamination", "equation": "Cl* + H* → HCl(g)", "surface": "Si(111)-2×2 with adatoms: one adatom over a second-layer atom (the T4 site) and one rest atom in each 2×2 unit, as a model of the clean face's larger reconstruction. It is clean but for the reacting site. The site is an adatom and the nearest rest atom (Si and Ge), of which the first bears Cl and the second H. In the equation, * marks a group on the surface.", "series": [{"series": "recombinative desorption, as the face changes (reaction: Cl* + H* → HCl(g); crystal: Si; cover of the other sites: none; site's atoms: Si and Ge)", "what_changes": "the face", "here": "(111)-2×2 with adatoms, at an adatom and the nearest rest atom (Si–Cl and Ge–H)"}, {"series": "recombinative desorption, as the reaction changes (crystal: Si; face: (111)-2×2 with adatoms; cover of the other sites: none; site: an adatom and the nearest rest atom; site's atoms: Si and Ge)", "what_changes": "the reaction", "here": "Cl* + H* → HCl(g), at an adatom and the nearest rest atom (Si–Cl and Ge–H)"}, {"series": "recombinative desorption, as the site's atoms change (reaction: Cl* + H* → HCl(g); crystal: Si; face: (111)-2×2 with adatoms; cover of the other sites: none; site: an adatom and the nearest rest atom)", "what_changes": "the site's atoms", "here": "at an adatom and the nearest rest atom (Si–Cl and Ge–H)"}], "method": {"slab": "The slab has 8 atomic layers, and was built at the bulk's r²SCAN+rVV10 lattice constants. Its lowest two layers are held, as is the underside's ending of H. The top's reconstruction and cover were chosen, and weren't tested against others. For this record DFT relaxed all but the 36 held atoms of the slab's 113 (GeSi₉₈H₁₃Cl), in a periodic cell of 13.31 by 13.31 Å at 60° (1.54 nm²) that is 27.5 Å high.", "dft": "Plane-wave PAW DFT in our DFT code, with a cutoff of 510 eV (around which the plane waves fade out), a 2×2 mesh of k-points shifted from Γ by 0.5 and 0.5 of a step, Gaussian smearing of 0.02 eV and a dipole correction. Each gas is one molecule in a box, at the same cutoff. Structures were converged on r²SCAN+rVV10's own forces, to 0.03 eV/Å unless a doubt says otherwise, by our optimiser, in which a learned potential only chooses the next point. Each energy is then a single point with a search for lower electronic states, magnetic ones included. The values in HSE06-D3(BJ), rev-vdW-DF2 and RPBE are such single points on r²SCAN+rVV10's structures, and not those methods' own minima or saddles. RPBE has no dispersion term, so can put a state that dispersion binds, as it does a large adsorbed molecule, far too high.", "search": "Paths were searched with the potential PET-MAD (PET-MAD-S 1.6, learned from r²SCAN without spin), with D3(BJ) added. From 2 choices of reacting atoms it relaxed 95 poses with the bonds half made, tried to climb from 3 of them to saddles, and drove the bonds from 10 other starts, and found 13 paths, repeats included. One of the lowest paths was then tried in DFT. Each saddle has a negative curvature in DFT, and was followed down on both sides. A lower path, or another reaction altogether, may exist.", "zero_point_terms": "They are harmonic, from the vibrations of 13 atoms at and around the reacting bonds, with all the others held. Each is for r²SCAN+rVV10's own states, and needn't suit a method whose value is between others."}, "known_errors": ["This sort of step missed our check against measurements. Against 6 measured barriers to the desorption of H₂ from Si, Ge and diamond, and of HCl and HBr from Ge, with zero-point terms added and the lowest of our mechanisms for each, r²SCAN+rVV10 was off by 0.33 eV on average (15% of their mean size), and too high in 4. On the same structures the error was 0.34 eV (15%) in HSE06-D3(BJ), 0.43 eV (19%) in rev-vdW-DF2, 0.49 eV (21%) in RPBE. Of 8 differences over 0.3 eV between those cases, r²SCAN+rVV10 had the right sign in 8, and was off by 0.63 eV (39%) on average. Most of the references rest on desorption peaks with an assumed prefactor, and are uncertain by about 15%. The largest misses, on diamond, are each for one mechanism. ", "In 94 random steps of this kind, a second search with two to four times the tries found a path more than 0.1 eV lower, or one with no barrier, in 6, where barriers averaged 1.0 eV. Six slower ones hadn't ended, and neither search can find a mechanism that wasn't among its routes.", "On our structures, mostly of non-metals, VASP's single points repeated 133 of r²SCAN+rVV10's barriers to 0.008 eV on average (1% of their mean size), and 159 reaction energies to 0.012 eV (1%). A finer k-mesh moved such values by under 0.01 eV on average (under 1%), and by 0.17 eV at most.", "Energies are electronic ones, extrapolated to no smearing, with no zero-point, thermal or entropy terms and no spin–orbit coupling. They hold for this slab and coverage, and the slab's size wasn't varied for this case."], "reacting_bonds": {"site_and_mechanism": "the two groups join and leave", "bonds_to_form": ["Cl113–H112"], "bonds_to_break": ["Ge3–H112"], "bonds_free_to_break_or_stay": ["Si110–Cl113", "Si110–Si4"]}, "outcome": "One saddle was found on the path. The path's largest rise is from the surface before the step to the products apart.", "values": [{"quantity": "barrier", "definition": "The energy of the saddle less that of the surface before the step.", "eV": {"r²SCAN+rVV10": 1.95, "HSE06-D3(BJ)": 2.07, "rev-vdW-DF2": 1.68, "RPBE": 1.81}, "agreement": "The slab's 3 methods with dispersion span 0.39 eV, or 20% of r²SCAN+rVV10's value.", "zero_point_term_to_add_eV": {"r²SCAN+rVV10": -0.11}}, {"quantity": "reverse barrier", "definition": "The energy of the saddle less that of the path's end.", "eV": {"r²SCAN+rVV10": 0.06, "HSE06-D3(BJ)": 0.14, "rev-vdW-DF2": 0.07, "RPBE": 0.15}, "agreement": "The slab's 3 methods with dispersion span 0.08 eV.", "zero_point_term_to_add_eV": {"r²SCAN+rVV10": -0.06}}, {"quantity": "largest rise", "definition": "Each method's own largest rise from one state to a later one, between the reactants and the products, among the states that it calculated. In r²SCAN+rVV10 it's from the surface before the step to the products apart.", "eV": {"r²SCAN+rVV10": 2.22, "HSE06-D3(BJ)": 2.3, "rev-vdW-DF2": 1.92, "RPBE": 1.81}, "agreement": "The slab's 3 methods with dispersion span 0.38 eV, or 17% of r²SCAN+rVV10's value.", "zero_point_term_to_add_eV": {"r²SCAN+rVV10": -0.08}}, {"quantity": "reaction energy", "definition": "The energy of the products apart less that of the surface before the step. It's negative where the step releases energy. The surface after is the lowest of 2 relaxed forms.", "eV": {"r²SCAN+rVV10": 2.22, "HSE06-D3(BJ)": 2.3, "rev-vdW-DF2": 1.92, "RPBE": 1.72}, "agreement": "The slab's 3 methods with dispersion agree on the sign, and span 0.38 eV, or 17% of r²SCAN+rVV10's value. RPBE, without dispersion, has the same sign as r²SCAN+rVV10.", "zero_point_term_to_add_eV": {"r²SCAN+rVV10": -0.08}}, {"quantity": "reaction energy before anything leaves", "definition": "The energy of the path's end less that of the surface before the step.", "eV": {"r²SCAN+rVV10": 1.89, "HSE06-D3(BJ)": 1.93, "rev-vdW-DF2": 1.61, "RPBE": 1.66}, "agreement": "The slab's 3 methods with dispersion agree on the sign, and span 0.32 eV, or 17% of r²SCAN+rVV10's value. RPBE, without dispersion, has the same sign as r²SCAN+rVV10.", "zero_point_term_to_add_eV": {"r²SCAN+rVV10": -0.06}}, {"quantity": "desorption energy of what leaves", "definition": "The energy of the products apart less that of the path's end. It includes the surface's relaxation afterwards, and no barrier to it was searched for.", "eV": {"r²SCAN+rVV10": 0.33, "HSE06-D3(BJ)": 0.37, "rev-vdW-DF2": 0.31, "RPBE": 0.06}, "agreement": "The slab's 3 methods with dispersion agree on the sign, and span 0.06 eV, or 18% of r²SCAN+rVV10's value. RPBE, without dispersion, has the same sign as r²SCAN+rVV10.", "zero_point_term_to_add_eV": {"r²SCAN+rVV10": -0.03}}], "rate_constants": {"about": "log₁₀ of rates in s⁻¹ over one saddle at one site, by harmonic transition-state theory. Each takes its method's energies, and r²SCAN+rVV10's quantum vibrations of the atoms that the zero-point terms cover, with those under 50 cm⁻¹ raised to that. The spread is that of the methods with dispersion. It isn't the whole error, since tunnelling, other paths, anharmonic motion and the other atoms' entropy are left out. None is given where a barrier is too low for the theory, or from a molecule that the method binds by under 3kT. They haven't been checked against measurements, and aren't rates of growth or etching.", "tables": [{"of": "From the surface before the step over the saddle. The products lie above this saddle, so the whole step can be far slower.", "rates": [{"celsius": 400, "log10_per_second": {"r²SCAN+rVV10": -0.6, "HSE06-D3(BJ)": -1.5, "rev-vdW-DF2": 1.5, "RPBE": 0.5}, "spread_in_decades": 3.0}, {"celsius": 600, "log10_per_second": {"r²SCAN+rVV10": 2.7, "HSE06-D3(BJ)": 2.0, "rev-vdW-DF2": 4.2, "RPBE": 3.5}, "spread_in_decades": 2.2}, {"celsius": 800, "log10_per_second": {"r²SCAN+rVV10": 4.7, "HSE06-D3(BJ)": 4.2, "rev-vdW-DF2": 6.0, "RPBE": 5.4}, "spread_in_decades": 1.8}, {"celsius": 1000, "log10_per_second": {"r²SCAN+rVV10": 6.1, "HSE06-D3(BJ)": 5.6, "rev-vdW-DF2": 7.2, "RPBE": 6.7}, "spread_in_decades": 1.6}]}, {"of": "Backwards from the path's end over the saddle. The molecule can desorb instead, so this doesn't rank gases by how readily they react.", "rates": [{"celsius": 400, "log10_per_second": {"r²SCAN+rVV10": null, "HSE06-D3(BJ)": 11.4, "rev-vdW-DF2": null, "RPBE": null}}, {"celsius": 600, "log10_per_second": {"r²SCAN+rVV10": null, "HSE06-D3(BJ)": 11.5, "rev-vdW-DF2": null, "RPBE": null}}, {"celsius": 800, "log10_per_second": {"r²SCAN+rVV10": null, "HSE06-D3(BJ)": 11.7, "rev-vdW-DF2": null, "RPBE": null}}, {"celsius": 1000, "log10_per_second": {"r²SCAN+rVV10": null, "HSE06-D3(BJ)": 11.7, "rev-vdW-DF2": null, "RPBE": null}}]}]}, "states": {"about": "All of these are r²SCAN+rVV10's, unless a key names another method. An atom's number is its place in the cell, and a bonded neighbour is any atom within about 1.3 times the sum of the covalent radii, which at a saddle can be a mere contact. Energies count from the surface before the step, with any arriving gas far away. An imaginary wavenumber is from DFT's curvature along a direction that the optimiser's model gave, so its size is a lower limit. Stiff vibrations are the harmonic ones above 1300 cm⁻¹, of the atoms around the reacting bonds alone. Bader's charges are left out where their basins were doubtful, and on a slab with covalent bonds between like atoms, where their signs can mislead. Löwdin's are on another scale, and are too positive by the electrons that their orbitals miss, as their mean shows. A slab's gap and edges are those of the whole thin slab at its k-points, surface states and underside included, so they aren't the material's own. Those points omit Γ, so they can overstate even the slab's gap, and serve only to compare states. Where a molecule has no bound empty level, its LUMO is a state of its box. The dipole is the whole cell's, and is positive where its positive end is on top.", "in_order": [{"state": "the surface before the step", "is": "a minimum", "energy_eV": 0.0, "lengths_Å": {"Cl113–H112": 4.78, "Ge3–H112": 1.54, "Si110–Cl113": 2.07, "Si110–Si4": 2.46}, "stiff_vibrations_per_cm": [2066], "bonded_neighbours_Å": {"Ge3": "H112 1.54, Si15 2.37, Si17 2.37, Si14 2.37", "Si4": "Si16 2.37, Si13 2.41, Si18 2.41, Si110 2.46", "Si110": "Cl113 2.07, Si4 2.46, Si2 2.46, Si6 2.46, Si16 2.64", "H112": "Ge3 1.54", "Cl113": "Si110 2.07"}, "loewdin_charges_e": {"Ge3": 0.03, "Si4": 0.02, "Si110": 0.41, "H112": -0.01, "Cl113": -0.22, "mean of all atoms": 0.04}, "gap_eV": {"r²SCAN+rVV10": 0.72, "HSE06-D3(BJ)": 1.04}, "band_edges_from_the_vacuum_eV": {"r²SCAN+rVV10": {"highest_filled": -5.2, "lowest_empty": -4.48}, "HSE06-D3(BJ)": {"highest_filled": -5.35, "lowest_empty": -4.32}}, "dipole_e_Å": -0.3}, {"state": "the path's start", "is": "a minimum", "energy_eV": 0.0, "lengths_Å": {"Cl113–H112": 4.78, "Ge3–H112": 1.54, "Si110–Cl113": 2.07, "Si110–Si4": 2.46}}, {"state": "the saddle", "is": "a saddle", "energy_eV": 1.95, "lengths_Å": {"Cl113–H112": 1.51, "Ge3–H112": 1.88, "Si110–Cl113": 2.84, "Si110–Si4": 2.57}, "angles_deg": {"Ge3–H112–Cl113": 163, "Si110–Cl113–H112": 98}, "imaginary_wavenumber_per_cm": 269, "bonded_neighbours_Å": {"Ge3": "H112 1.88, Si15 2.39, Si14 2.39, Si17 2.39", "Si4": "Si16 2.37, Si13 2.41, Si18 2.41, Si110 2.57", "Si110": "Si2 2.43, Si6 2.43, Si16 2.47, Si4 2.57", "H112": "Cl113 1.51, Ge3 1.88", "Cl113": "H112 1.51"}, "loewdin_charges_e": {"Ge3": -0.17, "Si4": 0.06, "Si110": 0.23, "H112": 0.15, "Cl113": -0.27, "mean of all atoms": 0.04}, "gap_eV": {"r²SCAN+rVV10": 0.79, "HSE06-D3(BJ)": 1.11}, "dipole_e_Å": -0.45}, {"state": "the path's end", "is": "a minimum", "energy_eV": 1.89, "lengths_Å": {"Cl113–H112": 1.34, "Ge3–H112": 2.22, "Si110–Cl113": 3.45, "Si110–Si4": 2.48}, "stiff_vibrations_per_cm": [2092], "bonded_neighbours_Å": {"Ge3": "Si15 2.40, Si17 2.41, Si14 2.41", "Si4": "Si16 2.39, Si13 2.40, Si18 2.40, Si110 2.48", "Si110": "Si16 2.42, Si2 2.45, Si6 2.46, Si4 2.48", "H112": "Cl113 1.34", "Cl113": "H112 1.34"}, "loewdin_charges_e": {"Ge3": -0.23, "Si4": 0.07, "Si110": 0.19, "H112": 0.2, "Cl113": -0.24, "mean of all atoms": 0.04}, "gap_eV": {"r²SCAN+rVV10": 0.8, "HSE06-D3(BJ)": 1.13}, "dipole_e_Å": -0.46}, {"state": "the surface after the step", "is": "a minimum", "lengths_Å": {"Si110–Si4": 2.47}, "bonded_neighbours_Å": {"Ge3": "Si14 2.42, Si17 2.42, Si15 2.42", "Si4": "Si16 2.39, Si13 2.40, Si18 2.40, Si110 2.47", "Si110": "Si16 2.40, Si4 2.47, Si2 2.47, Si6 2.47"}, "loewdin_charges_e": {"Ge3": -0.21, "Si4": 0.07, "Si110": 0.15, "mean of all atoms": 0.04}, "gap_eV": {"r²SCAN+rVV10": 0.8, "HSE06-D3(BJ)": 1.12}, "band_edges_from_the_vacuum_eV": {"r²SCAN+rVV10": {"highest_filled": -5.1, "lowest_empty": -4.3}, "HSE06-D3(BJ)": {"highest_filled": -5.23, "lowest_empty": -4.1}}, "dipole_e_Å": -0.21}, {"state": "the leaving gas", "is": "a molecule of HCl", "lengths_Å": {"Cl113–H112": 1.28}, "stiff_vibrations_per_cm": [2970], "bonded_neighbours_Å": {"H112": "Cl113 1.28", "Cl113": "H112 1.28"}, "loewdin_charges_e": {"H112": 0.28, "Cl113": -0.19, "mean of all atoms": 0.05}, "homo_lumo_gap_eV": {"r²SCAN+rVV10": 7.77, "HSE06-D3(BJ)": 8.29}}]}, "structures": {"about": "Positions in Å of the reacting groups and the atoms that hold them, with the vacuum along +z. The slab is periodic in its plane, so two bonded atoms may be printed a cell apart. The minima and saddles are r²SCAN+rVV10's.", "the path's start": "Si2 9.01 0.16 17.65; Ge3 5.55 1.92 17.79; Si4 12.01 1.92 17.65; Si6 9.01 3.69 17.65; Si13 13.19 -0.10 17.08; Si14 6.70 -0.01 17.03; Si15 3.31 1.92 17.01; Si16 9.99 1.92 16.41; Si17 6.69 3.85 17.03; Si18 13.20 3.95 17.08; Si110 9.99 1.92 19.05; H112 5.53 1.92 19.33; Cl113 9.96 1.93 21.12", "the saddle": "Si2 8.94 0.10 17.56; Ge3 5.56 1.92 18.09; Si4 12.05 1.92 17.62; Si6 8.94 3.75 17.56; Si13 13.21 -0.11 17.08; Si14 6.62 0.06 17.01; Si15 3.40 1.92 17.07; Si16 9.99 1.93 16.44; Si17 6.62 3.79 17.01; Si18 13.21 3.96 17.08; Si110 9.82 1.92 18.91; H112 6.52 1.92 19.71; Cl113 7.64 1.92 20.72", "the path's end": "Si2 8.94 0.10 17.57; Ge3 5.54 1.92 18.18; Si4 12.08 1.92 17.58; Si6 8.94 3.75 17.57; Si13 13.22 -0.12 17.06; Si14 6.60 0.09 17.04; Si15 3.42 1.92 17.05; Si16 9.98 1.93 16.44; Si17 6.60 3.76 17.04; Si18 13.23 3.97 17.06; Si110 9.96 1.92 18.86; H112 6.55 1.88 20.16; Cl113 7.41 1.84 21.19"}, "run_times": ["relaxations with the learned potential PET-MAD and D3(BJ) (113 atoms): 55 s on 8 vCPUs (AMD EPYC).", "search for the step's paths with the learned potential PET-MAD and D3(BJ) (113 atoms): 415 s on 16 vCPUs (Intel Xeon).", "r²SCAN+rVV10 relaxation in our DFT code, with the learned potential PET-MAD choosing the steps, 3 runs (111 to 113 atoms): 60 to 122 s each on 16 vCPUs (AMD EPYC).", "r²SCAN+rVV10 single point in our DFT code, with a search for lower electronic states, 7 runs (111 to 113 atoms): 146 to 591 s each on 16 vCPUs (AMD EPYC, Intel Xeon).", "r²SCAN+rVV10 search for saddles and their ends in our DFT code, with the learned potential PET-MAD choosing the steps (113 atoms): 1,027 s on 16 vCPUs (AMD EPYC).", "r²SCAN+rVV10 relaxation of a molecule in our DFT code, with the learned potential PET-MAD choosing the steps (2 atoms): 23 s on 8 vCPUs (AMD EPYC).", "r²SCAN+rVV10 single point of a molecule in our DFT code, with a search for lower electronic states (2 atoms): 13 s on 8 vCPUs (AMD EPYC).", "rev-vdW-DF2 single point of a molecule in our DFT code, with a search for lower electronic states (2 atoms): 12 s on 8 vCPUs (AMD EPYC).", "RPBE single point of a molecule in our DFT code, with a search for lower electronic states (2 atoms): 9 s on 8 vCPUs (AMD EPYC).", "HSE06-D3(BJ) single point of a molecule in our DFT code, with a search for lower electronic states (2 atoms): 12 s on 8 vCPUs (AMD EPYC).", "rev-vdW-DF2 single point in our DFT code, with a search for lower electronic states (113 atoms): 158 s on 16 vCPUs (AMD EPYC).", "RPBE single point in our DFT code, with a search for lower electronic states (113 atoms): 130 s on 16 vCPUs (AMD EPYC).", "HSE06-D3(BJ) single point in our DFT code, with a search for lower electronic states (113 atoms): 23 s on one H200.", "rev-vdW-DF2 single points on 3 structures in our DFT code, with a search for lower electronic states (113 atoms): 349 s on 16 vCPUs (AMD EPYC).", "RPBE single points on 3 structures in our DFT code, with a search for lower electronic states (113 atoms): 369 s on 16 vCPUs (AMD EPYC).", "HSE06-D3(BJ) single points on 3 structures in our DFT code, with a search for lower electronic states (113 atoms): 64 s on one H200.", "r²SCAN+rVV10 force constants by finite differences in our DFT code, 4 runs (111 to 113 atoms): 818 to 1,335 s each on 16 vCPUs (AMD EPYC).", "r²SCAN+rVV10 force constants by finite differences in our DFT code (2 atoms): 22 s on 8 vCPUs (AMD EPYC)."]}